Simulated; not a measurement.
{"formula": "CdIn2Br4", "space_group": "Pbam", "property": "Bader charges", "method": {"name": "r²SCAN+rVV10, with Bader's analysis of the density", "program": "our DFT code", "known_error": "In our tests on over 100 crystals, our DFT code's and VASP's mean charges of an element differed by 0.01 e in the median, and by about 0.3 e at most, in perchlorates, where our DFT code's match a calculation with all the electrons."}, "notes": ["A Bader charge is not an oxidation state: in a salt it's usually smaller, and in an alloy it also counts how the atoms share the space.", "Our own script averages the atoms' charges, and gives any maximum of the density on a bond between two like atoms of a non-metal or metalloid to those atoms.", "The remaining notes are on the crystal's structure and ground state.", "The gap of a halide in r²SCAN+rVV10 is typically 25 to 35% too narrow, by our tests."], "structure": {"cell": {"a": 8.886, "b": 12.197, "c": 4.123}, "sites": [["Cd", "2a", 0, 0, 0], ["In", "4h", 0.0846, 0.3249, 0.5], ["Br", "4g", 0.1409, 0.801, 0], ["Br", "4h", 0.1871, 0.0761, 0.5]], "relaxed_in": "r²SCAN+rVV10", "starting_structure": "a calculated one from the Alexandria database"}, "values": {"mean_charges_e": {"Cd": 1.09, "In": 0.72, "Br": -0.63}, "mean_basin_volumes_Å3": {"Cd": 17.0, "In": 32.5, "Br": 34.4}}, "ground_state": {"method": "r²SCAN+rVV10", "program": "our DFT code", "energy_above_hull_meV_per_atom": 21, "magnetic_order": "none"}, "run_times": {"this_property": ["Our DFT code, r²SCAN+rVV10 single point with Bader charges (14 atoms, 84 k-points): 42 s on 4 vCPUs (Intel Xeon)."]}}